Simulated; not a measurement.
{"formula": "LaYCrN4", "space_group": "P2_1/m", "property": "effective masses", "method": {"name": "r²SCAN without spin–orbit coupling or phonons, as the bare bands' conductivity masses, averaged over each edge's carriers at 300 K", "program": "The DFT code and BoltzTraP2 26.3.1", "known_error": "We have no test on the edges of a gap that may lie between d levels, whose masses depend strongly on the functional."}, "notes": ["A carrier's mass is the harmonic mean over directions.", "The distance to the next band is the least at one k-point, among the states within 0.1 eV of the edge.", "Coordinates of k are in the reciprocal axes of the conventional cell.", "The remaining notes are on the crystal's structure and ground state.", "The gap in r²SCAN is typically 20 to 30% too narrow, by our tests."], "caution": "Some of these results are doubtful; see the notes after them.", "structure": {"cell": {"a": 5.566, "b": 5.528, "c": 6.913, "beta": 108.19}, "sites": [["La", "2e", 0.218, 0.25, 0.4316], ["Y", "2e", 0.2937, 0.25, 0.9618], ["Cr", "2e", 0.7397, 0.25, 0.8119], ["N", "2e", 0.9143, 0.25, 0.0602], ["N", "2e", 0.9383, 0.25, 0.6618], ["N", "4f", 0.4651, 0.5067, 0.2418]], "relaxed_in": "r²SCAN", "starting_structure": "a calculated one from the Alexandria database"}, "values": {"electron_mass_mₑ": 1.8, "electron_masses_by_direction_mₑ": {"along b": 1.1, "at 4° from c": 1.9, "at 4° from the normal to the bc plane": 5.8}, "electron_density_of_states_mass_mₑ": 3.1, "effective_density_of_conduction_states_at_300_K_per_cm3": 1.4e+20, "conduction_bottom_at": "Γ", "distance_to_the_next_conduction_band_eV": 0.4, "hole_mass_mₑ": 1.6, "hole_masses_by_direction_mₑ": {"along b": 0.71, "at 6° from the normal to the bc plane": 3.6, "at 6° from c": 6.8}, "hole_density_of_states_mass_mₑ": 2.9, "effective_density_of_valence_states_at_300_K_per_cm3": 1.3e+20, "valence_top_at": "zone-boundary point k = (0.5, 0, 0)", "distance_to_the_next_valence_band_eV": 0.34}, "ground_state": {"method": "r²SCAN", "program": "dft", "energy_above_hull_meV_per_atom": 44, "magnetic_order": "none"}, "notes_on_the_results": {"notes": ["HSE06 puts the conduction bottom near k = (0.11, 0, −0.01), so the electrons' masses may differ from these."]}, "run_times": {"this_property": ["r²SCAN single point with band energies, 5 runs (14 atoms, 48 k-points): from 9 s (bands at 78 k-points) to 21 s (bands at 261 k-points) on 16 vCPUs (AMD EPYC), summing to 71 s.", "r²SCAN single point with band energies (14 atoms, 48 k-points, bands at 2 k-points): 10 s on 4 vCPUs (AMD EPYC).", "BoltzTraP2, band interpolation and Boltzmann transport (14 atoms, 5 bands, 592 irreducible k-points): 6 s on 4 vCPUs (Intel Xeon).", "Together these used 20 vCPU-minutes."]}}